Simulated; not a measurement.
{"material": "amorphous C₉₅H₅ at 3.152 g/cm³", "family": "covalent amorphous films", "design": {"base": "C", "second": "H", "second_percent": 5, "third": null, "third_percent": 0, "fourth": null, "fourth_percent": 0, "packing": 93}, "nominal_atomic_percent": {"C": 95.0, "H": 5.0}, "method": "One cell of this glass, which learned potentials quenched from the melt and DFT then relaxed. One cell's values scatter about the glass's. Springs hindered gas molecules from forming while it was hot, and where there is Si they also hinder any O from bonding to C or H. The density is an input. So fast a quench leaves far more dangling bonds than a real film has, and the composition may really crystallise or unmix. VASP then calculated the cells in r²SCAN+rVV10 at one k-point, without spin. A cell counts as relaxed if no force is over 0.15 eV/Å. A learned potential proposes how the ions follow a strain or a field, and directions in which it slides are pinned. That can leave one cell's modulus a fifth too high. The moduli are Voigt's averages, an upper bound. Neighbours are counted within 0.4 Å of the sum of their covalent radii but not across four-membered rings, and their means are over the atoms other than hydrogen. The mean bond length averages each kind of bond's median, and leaves out bonds to hydrogen. The formation energy is from the elements' crystals and molecules, whose runs had their own cutoff and k-meshes, with no correction. The electrons' responses are plain r²SCAN's. The spectrum is of independent electrons on a finer mesh, with the empty bands raised by HSE06's shift. The index is at 633 nm, from ε∞ in a finite field, with that spectrum's dispersion. A defect's absorption can pull a cell's index below √ε∞.", "check_against_measurements": {"summary": "Against measurements on deposited films, at their measured densities, this method's mean error, and its root-mean-square error in a change, were: Young's modulus 15% high and 31% (9 cases, and 4 with no value); index 31% high and 76% (10 cases, and 7 with no value); dielectric constant κ 4% low and 23% (13 cases, and 1 with no value). Over amorphous materials of all sorts, they were 1% high and 2% for 50 bond lengths, and 1% high and 13% for 53 coordination numbers. The index did no better than predicting no change. No formation energy or thermal conductivity was compared.", "properties": {"Young's modulus": {"bar": "missed, with an error in a change of 31%, against a bar of 22% and 143% for predicting no change", "least_change_taken_as_resolved": "37%"}, "dielectric constant κ": {"bar": "missed, with an error in a change of 23%, against a bar of 15% and 40% for predicting no change", "least_change_taken_as_resolved": "27%"}, "mean bond length": {"bar": "missed, with an error in a change of 2.7% among films, against a bar of 2% and 22% for predicting no change", "least_change_taken_as_resolved": "4%"}, "mean coordination number": {"bar": "missed, with an error in a change of 13% (15% among films), against a bar of 10% and 69% for predicting no change", "least_change_taken_as_resolved": "17%"}}, "failed": {"refractive index": "an error in a change of 76%, against a bar of 3.5% and 18% for predicting no change"}}, "atoms_in_the_cell": {"C": 97, "H": 4}, "density_g_per_cm3": 3.152, "youngs_modulus_gpa": 789.496, "mean_coordination": 3.835, "mean_bond_length_angstrom": 1.534, "formation_energy_ev_per_atom": 0.561, "pressure_gpa": 7.024, "bulk_modulus_gpa": 372.446, "shear_modulus_gpa": 344.245, "hse06_gap_between_levels_at_gamma_ev": 0.358, "failures": ["It gave no response to a field. Its gap in r²SCAN is under 0.25 eV, which is too narrow for a finite field."], "structure_from_the_learned_potential": {"cubic_cell_side_angstrom": 8.508, "positions_angstrom": {"C": [[7.905, 4.289, 6.922], [6.05, 1.809, 2.816], [0.444, 2.473, 8.229], [7.404, 4.732, 8.262], [0.785, 6.186, 6.294], [8.081, 4.64, 3.542], [3.81, 3.04, 8.105], [7.898, 5.507, 0.82], [7.14, 3.903, 4.438], [5.295, 1.889, 5.195], [4.095, 1.725, 7.384], [1.167, 3.03, 3.012], [8.176, 8.263, 3.033], [7.97, 7.027, 6.087], [4.744, 8.022, 4.785], [2.63, 3.022, 5.814], [0.721, 7.515, 8.335], [7.519, 0.933, 1.008], [5.745, 3.977, 3.902], [2.398, 7.587, 3.982], [1.827, 0.492, 6.604], [7.388, 2.0, 2.061], [8.068, 4.418, 1.923], [3.056, 1.531, 6.251], [6.434, 1.127, 0.035], [8.112, 8.393, 5.387], [5.138, 0.769, 2.12], [3.908, 7.87, 7.89], [0.179, 6.936, 3.362], [4.588, 5.328, 8.118], [6.461, 6.362, 4.108], [4.652, 4.072, 1.77], [1.818, 0.491, 4.002], [1.96, 5.138, 3.438], [6.981, 3.383, 1.606], [6.445, 3.618, 0.15], [4.029, 5.047, 6.866], [1.801, 4.36, 7.713], [1.136, 3.533, 5.457], [5.35, 6.948, 6.073], [7.699, 8.405, 6.802], [3.378, 3.466, 4.569], [3.677, 0.813, 2.381], [6.52, 1.533, 4.267], [5.877, 7.863, 2.266], [4.817, 3.235, 4.745], [4.106, 5.817, 4.451], [5.174, 1.031, 0.724], [0.934, 4.16, 3.966], [1.437, 3.307, 0.285], [2.636, 7.692, 6.984], [1.285, 7.775, 1.113], [1.343, 0.704, 1.398], [8.019, 2.728, 7.084], [3.134, 1.269, 3.667], [0.766, 0.755, 2.91], [2.02, 6.861, 1.82], [0.998, 3.833, 1.716], [5.206, 6.688, 1.537], [4.412, 5.877, 5.872], [3.008, 4.908, 4.414], [8.202, 7.005, 0.826], [0.779, 4.63, 6.557], [5.364, 5.432, 3.664], [7.167, 0.141, 4.203], [3.241, 3.514, 2.01], [6.604, 2.408, 7.671], [3.937, 0.712, 0.033], [4.081, 0.982, 4.957], [6.73, 6.254, 5.628], [0.335, 1.182, 0.333], [2.058, 5.621, 8.316], [1.605, 6.608, 3.236], [2.881, 1.16, 1.144], [2.774, 2.734, 3.32], [7.788, 6.032, 3.619], [2.312, 5.734, 1.139], [6.018, 7.745, 3.838], [1.587, 6.708, 7.481], [3.664, 7.219, 4.258], [0.041, 2.068, 3.13], [5.306, 7.631, 7.366], [5.03, 5.525, 2.222], [5.737, 3.311, 2.527], [0.458, 0.26, 7.653], [6.943, 4.662, 5.829], [5.552, 1.671, 6.74], [4.896, 4.018, 0.274], [4.855, 6.685, 0.058], [7.399, 8.076, 1.699], [0.947, 0.721, 5.358], [3.096, 3.868, 7.022], [2.843, 2.708, 0.758], [7.69, 2.44, 4.465], [0.166, 2.298, 5.618], [6.288, 0.279, 7.299], [2.228, 4.63, 2.043]], "H": [[2.994, 7.254, 6.077], [5.989, 4.267, 6.153], [1.353, 6.414, 5.409], [2.497, 5.175, 5.325]]}}, "structure_relaxed_by_dft": {"cubic_cell_side_angstrom": 8.508, "positions_angstrom": {"C": [[7.914, 4.321, 6.933], [6.055, 1.802, 2.805], [0.433, 2.457, 8.231], [7.385, 4.784, 8.262], [0.846, 6.175, 6.31], [8.077, 4.632, 3.548], [3.798, 3.048, 8.096], [7.889, 5.526, 0.838], [7.138, 3.899, 4.443], [5.29, 1.873, 5.178], [4.092, 1.734, 7.369], [1.158, 3.021, 3.007], [8.154, 8.266, 3.033], [7.998, 7.022, 6.088], [4.747, 8.006, 4.797], [2.625, 3.004, 5.792], [0.792, 7.475, 8.326], [7.505, 0.939, 1.003], [5.751, 3.97, 3.882], [2.406, 7.573, 3.982], [1.829, 0.493, 6.603], [7.384, 2.015, 2.043], [8.048, 4.43, 1.929], [3.052, 1.527, 6.236], [6.425, 1.161, 0.027], [8.119, 8.385, 5.388], [5.162, 0.742, 2.124], [3.915, 7.907, 7.897], [0.167, 6.932, 3.371], [4.182, 5.418, 8.172], [6.46, 6.351, 4.107], [4.623, 4.061, 1.773], [1.81, 0.482, 3.998], [1.95, 5.127, 3.459], [6.967, 3.405, 1.584], [6.388, 3.688, 0.122], [3.989, 5.039, 6.8], [1.835, 4.354, 7.727], [1.129, 3.533, 5.461], [5.366, 6.934, 6.087], [7.718, 8.392, 6.81], [3.371, 3.444, 4.558], [3.672, 0.855, 2.361], [6.518, 1.524, 4.256], [5.863, 7.859, 2.274], [4.816, 3.211, 4.716], [4.121, 5.797, 4.437], [5.15, 1.067, 0.727], [0.931, 4.147, 3.98], [1.426, 3.316, 0.284], [2.676, 7.72, 6.971], [1.253, 7.751, 1.131], [1.34, 0.687, 1.396], [8.007, 2.738, 7.1], [3.123, 1.259, 3.663], [0.754, 0.755, 2.907], [1.984, 6.82, 1.846], [0.98, 3.835, 1.711], [5.169, 6.69, 1.534], [4.454, 5.834, 5.865], [3.015, 4.893, 4.412], [8.258, 7.022, 0.848], [0.801, 4.646, 6.591], [5.364, 5.423, 3.653], [7.167, 0.136, 4.203], [3.22, 3.501, 2.019], [6.575, 2.433, 7.665], [3.932, 0.739, 0.009], [4.073, 0.966, 4.955], [6.744, 6.241, 5.632], [0.324, 1.156, 0.331], [2.44, 5.593, 8.313], [1.59, 6.591, 3.26], [2.863, 1.175, 1.129], [2.757, 2.72, 3.302], [7.78, 6.027, 3.614], [2.34, 5.739, 1.211], [6.016, 7.733, 3.839], [1.718, 6.691, 7.48], [3.669, 7.199, 4.257], [0.029, 2.069, 3.122], [5.321, 7.612, 7.387], [5.011, 5.52, 2.21], [5.727, 3.31, 2.517], [0.486, 0.231, 7.65], [6.949, 4.662, 5.831], [5.546, 1.669, 6.723], [4.81, 4.056, 0.265], [4.738, 6.761, 0.069], [7.385, 8.09, 1.698], [0.948, 0.711, 5.352], [3.071, 3.838, 6.984], [2.827, 2.699, 0.753], [7.685, 2.433, 4.465], [0.16, 2.303, 5.622], [6.292, 0.277, 7.308], [2.217, 4.62, 2.068]], "H": [[3.058, 7.336, 6.052], [5.99, 4.265, 6.167], [1.377, 6.374, 5.394], [2.523, 5.161, 5.327]]}}, "run_times": ["melt and quenches on learned NEPs in LAMMPS, and an anneal on PET-MAD-S 1.6, 6 runs (101 to 106 atoms): 7,934 to 8,617 s each on 4 vCPUs (AMD EPYC).", "r²SCAN+rVV10 relaxation in VASP, 5 runs (101 to 106 atoms): 252 to 385 s each on 16 vCPUs (AMD EPYC, Intel Xeon).", "a step, with no result, 3 runs: 33 to 2,043 s each on 16 vCPUs (AMD EPYC, Intel Xeon).", "r²SCAN+rVV10 elastic constants in VASP, 5 runs (101 to 106 atoms): 285 to 948 s each on 16 vCPUs (AMD EPYC, Intel Xeon).", "HSE06 levels in VASP, 3 runs (101 to 106 atoms): 40 to 535 s each on 16 vCPUs (AMD EPYC, Intel Xeon).", "r²SCAN optical spectrum in VASP, 3 runs (101 to 106 atoms): 401 to 555 s each on 16 vCPUs (AMD EPYC)."]}